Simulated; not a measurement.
{"formula": "NiAsSe", "space_group": "P2_1/c", "property": "Bader charges", "method": {"name": "r²SCAN, with Bader's analysis of the density", "program": "our DFT code", "known_error": "In our tests on over 100 crystals, our DFT code's and VASP's mean charges of an element differed by 0.01 e in the median, and by about 0.3 e at most, in perchlorates, where our DFT code's match a calculation with all the electrons."}, "notes": ["A Bader charge is not an oxidation state: in a salt it's usually smaller, and in an alloy it also counts how the atoms share the space.", "Our own script averages the atoms' charges, and gives any maximum of the density on a bond between two like atoms of a non-metal or metalloid to those atoms.", "Electrons between the atoms, as in an electride, count as an atom's unless the density has a maximum there."], "caution": "The crystal's structure or ground state is in some doubt; see the notes after the results.", "values": {"mean_charges_e": {"Ni": 0.28, "As": 0.1, "Se": -0.38}, "mean_basin_volumes_Å3": {"Ni": 11.5, "As": 18.8, "Se": 21.2}}, "structure": {"cell": {"a": 6.059, "b": 5.827, "c": 6.032, "beta": 105.04}, "sites": [["Ni", "4e", 0.2475, 0.0042, 0.2526], ["As", "4e", 0.1393, 0.1278, 0.8603], ["Se", "4e", 0.3501, 0.625, 0.1536]], "relaxed_in": "r²SCAN", "starting_structure": "a calculated one from the Alexandria database"}, "ground_state": {"method": "r²SCAN", "program": "our DFT code", "energy_above_hull_meV_per_atom": 0, "magnetic_order": "ferromagnetic", "kind_of_order_is_decided_in_this_method": false}, "notes_on_the_results": {"notes": ["The remaining notes are on the crystal's structure and ground state.", "The magnetic order is undecided, since the lowest states are too close to rank with confidence. DFT often gives a metal weak moments that the real one lacks, so this one's may not be real."]}, "run_times": {"this_property": ["Our DFT code, r²SCAN single point with Bader charges (12 atoms, 448 k-points, spin-polarised): 2.1 min on 16 vCPUs (Intel Xeon)."]}}